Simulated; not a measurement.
{"title": "Selective deposition: binding and first reactions of RuCp₂ [bis(cyclopentadienyl)ruthenium] on TiN(111), with a full layer of F in the places of the next N", "notation": "A star marks what is bound to the surface. Cp is cyclopentadienyl.", "series": [{"series": "Selective deposition: RuCp₂ [bis(cyclopentadienyl)ruthenium] on each surface", "what_changes": "the surface"}, {"series": "Selective deposition: each precursor on TiN(111), with a full layer of F in the places of the next N", "what_changes": "the precursor"}], "method": {"slab": "The slab was cut from the bulk crystal, with 7 atomic layers, of which 4 are Ti. The lowest 3 are held at the bulk's places. A held layer of O covers its back. For this record DFT relaxed all but the 48 held atoms of the slab's 108 (Ti₄₈N₃₆O₁₂F₁₂), in a periodic cell of 10.35 by 10.35 Å at 120° (0.93 nm²) that is 30 Å high.", "dft": "Plane-wave PAW DFT, with a cutoff of 570 eV (around which the plane waves fade out), a 3×3 mesh of k-points shifted from Γ by 0.5 and 0.5 of a step, Gaussian smearing of 0.2 eV and a dipole correction. Each gas is one molecule in a box, at the same cutoff. Structures were converged on r²SCAN+rVV10's own forces, to 0.03 eV/Å unless a doubt says otherwise, by our optimiser, in which a learned potential only chooses the next point. Each energy is then a single point with a search for lower electronic states, magnetic ones included. The values in optB88-vdW, rev-vdW-DF2 and RPBE are such single points on r²SCAN+rVV10's structures, and not those methods' own minima or saddles. RPBE has no dispersion term, so can put a state that dispersion binds, as it does a large adsorbed molecule, far too high.", "search_for_poses": "Poses of the whole molecule were proposed by the learned potential PET-MAD-S 1.6.0 and another learned potential, from 240 starts and by brief heating. DFT relaxed 6 of the lowest. The bound state is the lowest that stayed whole, of those and of the reactions' own starts, and a lower one may exist.", "search_for_reactions": "The sorts of reaction were chosen by rule, from the molecule's groups and the face's sites. Each was searched with the potential PET-MAD (PET-MAD-S 1.6, learned from r²SCAN without spin), with D3(BJ) added, from many docked starts at a few sites of each kind and from the lowest poses, by climbing from half-made bonds and by driving them. DFT followed the likeliest paths of the likeliest sorts, going by their tops and by how firmly their products are held. A product is its own path's, and a lower one may lie at another site. No barrier was searched for between the gas, the bound state and a path's own start. A lower path, or another reaction altogether, may exist.", "warnings": "The optimiser's points go through the program's interface for dynamics, which can warn of a trajectory's energy whenever the search jumps to an unrelated structure. A real change of electronic state at a given structure shows against its single point, and is then listed as a doubt.", "states": "All of these are r²SCAN+rVV10's, unless a key names another method. An atom's number is its place in the cell, and a bonded neighbour is any atom within about 1.3 times the sum of the covalent radii, which at a saddle can be a mere contact. An imaginary wavenumber is from DFT's curvature along a direction that the optimiser's model gave, so its size is a lower limit. Where a molecule has no bound empty level, its LUMO is a state of its box. The dipole is the whole cell's, and is positive where its positive end is on top. Positions are those of the molecule and the atoms that hold it, with the vacuum along +z."}, "known_errors": ["This method's transition states missed our check against measurements: r²SCAN+rVV10 put 18 of 19, mostly of small molecules on silicon and metals, lower against the gas than experiments do, and was off by 0.38 eV on average (76% of their mean size, or 3.7 decades in a rate at 250 °C), and rev-vdW-DF2 by 0.30 eV (59%). A second check judged r²SCAN+rVV10's mean errors by pass marks that we fixed beforehand. Its measurements are mostly of small molecules, and its desorptions mostly of weakly bound ones, near 200 K. The 55 free-energy barriers to desorption from metals were 22% off, mostly too high, which passes, but is no better than guessing one value for all (rev-vdW-DF2 was 30% off, mostly too low, and misses). Without Au and Ag r²SCAN+rVV10's error is 32%, which would miss. The 31 on bare oxides and graphite were 18% off, which passes (rev-vdW-DF2 was 29% off, and misses). The 20 prefactors of desorption were 1.5 decades off, mostly too high, which only just passes, but is no better than guessing one value for all. The 16 free-energy barriers to a first reaction on metals were 26% off, mostly too low, which misses (rev-vdW-DF2 was 26% off, mostly too low, and misses). The 14 free-energy barriers to a layer's decomposition on metals were 51% off, mostly too high, which misses, and is no better than guessing one value for all (rev-vdW-DF2 was 50% off, and misses). The worst was four times too high, in a perfect layer that left its fragments no free site, and 3 more layers gave no value. The 10 chances that a precursor reacts at a collision were 4.2 decades off, too high in 8, which misses, and is no better than guessing one value for all (rev-vdW-DF2 was 4.0 decades off, too high in 8, and misses). About half of those references are our estimates from the dose that saturates a face, whereas the calculation is for its best site. The 12 chances that H₂ or CH₄ reacts at a collision with a metal were 1.6 decades off, too high in 12, which passes (rev-vdW-DF2 was 1.0 decades off, too high in 10, and passes). The 43 full layers' densities were 27% off, which misses. On metals the outcome was right for 42 of 43 molecules that react on heating, and 18 of 27 that leave whole, which misses. Another 5 of its slowest cases hadn't ended. No rate was checked for a precursor of Mo, Ru or Hf, on a native oxide, or for any precursor on a layer.", "In r²SCAN+rVV10, 39 bound states moved by 0.02 eV on average (1% of the binding), and by 0.2 eV at most. The tops of 34 fastest reactions moved by 0.11 eV (11% of the barrier): four were lower by 0.1 to 0.5 eV, and three were higher, the worst by 0.8 and 1.2 eV. Once a slower reaction's top fell by 0.5 eV, which made it the fastest. Both searches share their potentials and their rules for sites, so they can miss the same path.", "Outside the rates, energies are electronic ones, extrapolated to no smearing, with no zero-point, thermal or entropy terms and no spin–orbit coupling. They hold for this slab and coverage, and the slab's size wasn't varied for this case.", "The face is one ideal slab, without steps, defects or impurities other than any that its description names, and it carries one such molecule in each cell.", "These are calculated steps on ideal slabs, and no forecast of whether or where a film grows, even where the methods agree. A rule that we built on such steps called 22 of 50 published cases of selective deposition rightly (44%), where always saying “no selectivity” gets 25."], "doubts": ["The full, ordered layer is an idealised ending."], "binding": {"value": {"quantity": "adsorption energy, which is negative where it binds. With its sign turned it's the barrier to desorption, if none lies in the way of adsorption", "eV": {"r²SCAN+rVV10": -0.5, "optB88-vdW": -0.58, "rev-vdW-DF2": -0.39, "RPBE": 0.22}, "agreement": "The slab's 3 methods with dispersion agree on the sign, and span 0.19 eV, or 38% of r²SCAN+rVV10's value. RPBE, without dispersion, has the opposite sign to r²SCAN+rVV10."}, "relaxed_poses_above_the_lowest_in_r²SCAN+rVV10_eV": "0.00, 0.01, 0.01, 0.01, 0.01, 0.02. These are the relaxations' own energies, before any search for a lower magnetic state.", "held_by": "no bond or hydrogen bond, going by distances", "shortest_distances_Å": {"its H to the face's F": 2.44}, "states": {"the surface alone": {"bonded_neighbours_Å": {"F86": "Ti81 2.13, Ti74 2.13, Ti77 2.13", "F89": "Ti80 2.13, Ti77 2.13, Ti79 2.13"}, "bader_charges_e": {"F86": -0.79, "F89": -0.79}, "work_function_eV": 4.31, "dipole_e_Å": 0.85}, "the free molecule": {"bonded_neighbours_Å": {"Ru109": "10 C at 2.18 to 2.18", "H117": "C112 1.08", "H129": "C124 1.08"}, "bader_charges_e": {"Ru109": 0.66, "H117": 0.04, "H129": 0.04}, "homo_lumo_gap_eV": {"r²SCAN+rVV10": 4.29}}, "the bound molecule": {"bonded_neighbours_Å": {"F86": "Ti81 2.13, Ti74 2.14, Ti77 2.14", "F89": "Ti80 2.13, Ti79 2.13, Ti77 2.14", "Ru109": "10 C at 2.18 to 2.18", "H117": "C112 1.08", "H129": "C124 1.08"}, "bader_charges_e": {"F86": -0.8, "F89": -0.8, "Ru109": 0.67, "H117": 0.05, "H129": 0.05, "sum over the atoms from the gas": 0.02}, "work_function_eV": 4.26, "dipole_e_Å": 0.87}}, "vibrations": {"method": "r²SCAN+rVV10, harmonic, with imaginary wavenumbers written as negative", "moving_atoms": "C10H10Ru", "zero_point_energy_less_the_reactants_eV": 0.02, "wavenumbers_per_cm": [3243, 3243, 3231, 3231, 3230, 3230, 3218, 3217, 3213, 3212, 1434, 1434, 1432, 1432, 1385, 1384, 1364, 1363, 1273, 1272, 1122, 1120, 1072, 1070, 1063, 1061, 1020, 1016, 1010, 1004, 897, 893, 886, 883, 849, 848, 846, 843, 822, 820, 819, 812, 804, 803, 605, 604, 598, 597, 457, 455, 390, 389, 381, 329, 149, 147, 63, 48, 43, 39, 26, 16, -3]}, "positions_Å": "Ti74 -4.32 10.46 14.16; Ti77 -1.73 8.95 14.17; Ti79 0.86 7.47 14.16; Ti80 0.86 10.45 14.16; Ti81 -1.73 11.95 14.17; F86 -2.59 10.46 15.41; F89 0.00 8.96 15.42; Ru109 -2.56 7.46 19.35; C110 -4.70 7.37 19.75; C111 -4.49 7.74 18.39; C112 -3.78 8.98 18.37; C113 -3.54 9.37 19.72; C114 -4.11 8.38 20.58; H115 -5.22 6.49 20.09; H116 -4.83 7.19 17.53; H117 -3.47 9.53 17.49; H118 -3.03 10.26 20.04; H119 -4.11 8.39 21.66; C120 -1.36 5.92 18.39; C121 -1.58 5.56 19.75; C122 -1.00 6.57 20.58; C123 -0.42 7.56 19.73; C124 -0.64 7.16 18.37; H125 -1.67 5.35 17.53; H126 -2.09 4.67 20.10; H127 -0.99 6.58 21.66; H128 0.10 8.45 20.05; H129 -0.32 7.70 17.50"}, "other_sorts_that_were_searched": [{"sort": "scission of one of its C–H bonds", "equation": "RuCp₂ → C₁₀H₉Ru* + H*, by C–H scission", "outcome": "A fragment took another site first. Nor did the potential find a product that holds together."}], "rates": {"about": "Rates are by transition-state theory, from each named method's energies on r²SCAN+rVV10's structures, with a value for each temperature. The spread is the range of the methods' logarithms. rev-vdW-DF2 and optB88-vdW are close kin, so their agreement shows little. Gases are ideal, with their translation, rigid rotation, symmetry number and spin. Calculated vibrations are r²SCAN+rVV10's harmonic ones, of the whole molecule and of the surface's light atoms that it engages. A small imaginary one counts as real, and any under 50 cm⁻¹ is raised to that. Every site is taken to cover 0.2 nm², to match the calculated one, to ignore its neighbours and to trap each molecule that strikes it while it's empty. Desorption follows from that by detailed balance. “At once” marks a constant over kT/h, about 10¹³ s⁻¹, where this theory fails and no spread is given. Tunnelling, other conformers and a weakly bound molecule's free gliding are left out, so the spread isn't the whole error. These are single steps on an ideal face, and not rates of growth.", "celsius": [150, 250, 350, 450], "gas_pressure_Pa": 10, "log10_collisions_with_a_site_per_second": [4.2, 4.2, 4.1, 4.1], "the_whole_molecule": {"vibrations": "calculated", "entropy_of_adsorption_J_per_mol_K_at_250_C_and_1_bar": -153, "desorption": {"log10_prefactor_per_second_at_250_C": 16.0, "arrhenius_activation_energy_eV_at_250_C": {"r²SCAN+rVV10": 0.38, "optB88-vdW": 0.47}, "log10_rate_constant_per_second": {"r²SCAN+rVV10": [11.4, 12.3, 12.9, "at once"], "rev-vdW-DF2": [12.6, "at once", "at once", "at once"], "optB88-vdW": [10.4, 11.5, 12.2, 12.7], "spread": [2.2, null, null, null]}}, "log10_share_of_sites_taken_if_it_did_not_react": {"r²SCAN+rVV10": [-7.2, -8.1, -8.7, -9.1], "rev-vdW-DF2": [-8.4, -9.1, -9.6, -9.9], "optB88-vdW": [-6.1, -7.3, -8.0, -8.5], "spread": [2.3, 1.8, 1.6, 1.4]}}}, "run_times": ["placing of the adsorbate's starts, by geometry alone: 5 s on 4 vCPUs (AMD EPYC).", "relaxations with a learned potential, and not DFT, 2 runs (129 atoms): 2 to 46 s each on one shared H100.", "anneals by molecular dynamics, and relaxations with a learned potential, and not DFT (129 atoms): 44 s on one shared H100.", "search for poses with the learned potential PET-MAD-S 1.6.0 and D3 (129 atoms): 1,714 s on 16 vCPUs (AMD EPYC).", "r²SCAN+rVV10 relaxation, with the learned potential PET-MAD choosing the steps, 8 runs (108 to 129 atoms): 150 to 1,142 s each on 16 vCPUs (AMD EPYC, Intel Xeon).", "r²SCAN+rVV10 single point, with a search for lower electronic states, 3 runs (108 to 129 atoms): 679 to 2,434 s each on 16 vCPUs (AMD EPYC, Intel Xeon).", "r²SCAN+rVV10 relaxation of a molecule in the DFT code, with the learned potential PET-MAD choosing the steps (21 atoms): 35 s on 8 vCPUs (AMD EPYC).", "r²SCAN+rVV10 single point of a molecule in the DFT code, with a search for lower electronic states (21 atoms): 46 s on 8 vCPUs (AMD EPYC).", "search for the step's paths with the learned potential PET-MAD and D3(BJ) (129 atoms): 4,654 s on 16 vCPUs (AMD EPYC).", "r²SCAN+rVV10 search for saddles and their ends in the DFT code, with the learned potential PET-MAD choosing the steps (129 atoms): 4,712 s on 32 vCPUs (AMD EPYC).", "search for the lowest product with the learned potential PET-MAD and D3(BJ) (129 atoms): 334 s on 16 vCPUs (AMD EPYC).", "r²SCAN+rVV10 force constants by finite differences in the DFT code, 2 runs (129 atoms): 3,275 to 12,866 s each on 16 vCPUs (AMD EPYC, Intel Xeon).", "r²SCAN+rVV10 force constants by finite differences in the DFT code (21 atoms): 751 s on 8 vCPUs (AMD EPYC).", "rev-vdW-DF2 single point, with a search for lower electronic states, 2 runs (108 to 129 atoms): 376 to 532 s each on 16 vCPUs (AMD EPYC).", "optB88-vdW single point, with a search for lower electronic states, 2 runs (108 to 129 atoms): 308 to 492 s each on 16 vCPUs (AMD EPYC).", "RPBE single point, with a search for lower electronic states, 2 runs (108 to 129 atoms): 426 to 881 s each on 16 vCPUs (Intel Xeon).", "rev-vdW-DF2 single point of a molecule in the DFT code, with a search for lower electronic states (21 atoms): 39 s on 8 vCPUs (AMD EPYC).", "optB88-vdW single point of a molecule in the DFT code, with a search for lower electronic states (21 atoms): 57 s on 8 vCPUs (AMD EPYC).", "RPBE single point of a molecule in the DFT code, with a search for lower electronic states (21 atoms): 34 s on 8 vCPUs (AMD EPYC)."]}